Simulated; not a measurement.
{"material": "amorphous SiO₂/largely crystalline HfO₂ with an oxide layer of Rb", "family": "dipole layers between amorphous silica and largely crystalline hafnia", "design": {"dopant": "Rb", "codopant": null, "share": 50}, "added_cations_1e14_per_cm2": {"Rb": 7.26}, "method": "Learned potentials made this structure. NEP89 quenched the two films, and PET-MAD relaxed them, and then, with every mass set to 25 u, melted the middle of the stack at 5000 K, held it at 3200 K for 4.5 ps, cooled it to 1400 K in 9 ps and then to 100 K, and relaxed it. r²SCAN at 500 eV (PAW, Γ point, dipole correction) then relaxed it for up to 12 steps, towards 0.12 eV/Å. Atoms tagged 0 stayed where the potentials put them, and those tagged 2 moved as one body. The undoped stacks' and crystalline oxides' values were calculated beforehand in the DFT code, with the same PAW files. A threshold shift is the vacuum step of a blank, which is the same stack with a layer of HfO₂, less this stack's.", "check_against_measurements": "This method missed its check: for six elements, differences between mean shifts were 0.32 V off, where 0.25 was allowed and predicting no change gives 0.44. That supports a large change's direction, and not its size. The other quantities are unchecked. No measured shift was compared for Rb.", "limits": "There is no silicon channel, gate metal or fixed charge, and the layer was put at the interface by hand. The potentials have no explicit long-range electrostatics. PET-MAD's energies favour large dipoles more than r²SCAN's do, so it probably exaggerates differences between layers. The slab's free faces can set its gap. The melt's height is fixed by an assumed volume for each oxide, which the added thickness mostly repeats.", "note": "This is one small glass. Its step scatters from glass to glass by 0.6 to 1.2 V, depending on the layer, so only the mean of many is a prediction. A state's shares are as the DFT code divides it among the atoms, and another division would give other shares.", "zero_of_the_shifts": "The blank only adds HfO₂ to HfO₂, which should shift nothing, yet its vacuum step lies 0.26 ± 0.05 V from that of the stack with no layer, for an unknown cause. So the zero of these shifts is unsure by about that much, and those from the blank were mostly more negative than the measured ones.", "threshold_shift_of_all_cells_V": {"mean": -2.166, "standard_error": 0.126, "cells": 112, "mean_from_the_stack_with_no_layer": -1.906}, "r2SCAN": {"vacuum_step_hafnia_less_silica_eV": -2.494, "slab_gap_eV": 3.324, "highest_filled_state_shares": {"O": 0.94, "Si": 0.04, "Hf": 0.0, "Rb": 0.02}, "lowest_empty_state_shares": {"O": 0.41, "Si": 0.0, "Hf": 0.58, "Rb": 0.01}, "threshold_shift_V": 1.543, "largest_force_left_eV_per_angstrom": 0.092, "dopants": {"Rb": {"effective_coordination_number": 5.03, "oxygen_bond_angstrom": 2.901, "share_of_its_oxygens_on_Si": 0.76, "share_of_its_oxygens_on_Hf": 0.24}}, "Si_O_Si_bridges": 46, "oxygens_on_one_Si": 5, "O_O_bonds": 0}, "structure_from_the_learned_potentials": {"cell_angstrom": [10.5, 10.5, 29.0], "elements": "O O O O Si O O Si O O O Si O O Si O O Si O O O O O O O O O O Si O Si O Si O O Si O Si O O O O Si O Si O O Si O O Si Si Si O O Si O O O O O Si Si O Si Si O Si Si Si O O O O O O O O O O Hf Hf Hf Hf Hf O Hf O O Hf Hf O O O O O O O O Hf O O O Hf Hf O Hf O O Hf Hf O Hf O O Hf O O O O O O Hf O O Hf Hf Hf O O Hf Hf Hf O Hf O O O O O O O O O O Rb Rb Rb Rb Rb Rb O O O Rb Rb", "tags": "010000101011000010001100101101100111011101101010101010001111111000110110212121212221211122121222221122121221111222212111122112112111222211111221111111111111", "positions_angstrom": [[1.927, 1.31, 7.498], [8.004, 7.1, 12.101], [3.949, 4.829, 5.727], [0.362, 1.265, 5.378], [1.901, 1.433, 5.866], [4.692, 8.739, 5.243], [7.641, 4.875, 13.386], [2.369, 4.428, 5.857], [2.781, 1.086, 10.39], [0.579, 6.617, 7.301], [9.591, 6.64, 9.576], [6.244, 4.288, 14.084], [9.398, 4.539, 7.078], [5.057, 4.369, 7.928], [8.849, 8.543, 5.923], [2.846, 0.21, 5.351], [0.901, 0.058, 11.752], [0.757, 1.27, 8.615], [10.086, 7.746, 5.202], [2.122, 8.178, 5.722], [1.509, 2.483, 12.573], [9.494, 5.002, 11.665], [7.41, 8.107, 5.29], [7.438, 3.297, 8.304], [5.579, 3.312, 10.032], [5.612, 6.641, 6.537], [4.549, 8.02, 9.474], [1.992, 8.405, 10.495], [5.364, 5.053, 6.497], [1.355, 5.898, 11.187], [4.847, 3.232, 11.446], [6.166, 9.104, 7.361], [8.04, 3.655, 6.826], [3.523, 4.196, 11.484], [0.264, 4.541, 9.313], [8.278, 7.218, 8.74], [9.86, 1.13, 7.81], [1.464, 1.565, 11.315], [4.817, 1.578, 11.682], [0.586, 2.1, 9.993], [2.357, 2.89, 5.304], [7.666, 8.329, 9.794], [7.938, 5.483, 11.895], [6.804, 4.389, 6.016], [2.706, 5.507, 12.077], [1.598, 4.3, 7.313], [4.073, 9.504, 11.554], [5.981, 8.136, 6.054], [7.706, 9.711, 12.158], [1.528, 5.65, 5.102], [4.21, 0.433, 10.737], [9.491, 1.085, 6.223], [6.429, 4.44, 9.074], [8.904, 10.156, 5.771], [3.611, 9.394, 7.549], [0.962, 7.053, 5.784], [6.565, 3.126, 15.214], [9.936, 8.642, 11.113], [7.264, 5.974, 8.438], [0.705, 10.177, 9.156], [7.047, 5.028, 10.654], [8.286, 8.529, 11.31], [3.562, 8.134, 10.772], [8.875, 8.168, 7.497], [4.966, 9.235, 8.44], [0.256, 5.11, 7.816], [3.692, 6.837, 11.725], [10.447, 5.569, 10.485], [3.306, 9.262, 5.95], [0.741, 9.44, 10.568], [5.109, 0.062, 9.408], [8.444, 2.309, 6.003], [2.708, 6.685, 23.836], [7.645, 1.012, 17.733], [2.704, 1.436, 23.838], [4.314, 6.458, 18.61], [6.206, 9.125, 23.894], [8.051, 4.015, 17.495], [4.453, 1.475, 21.884], [5.281, 5.416, 14.602], [9.707, 5.314, 22.364], [4.456, 2.729, 23.468], [0.957, 7.977, 23.466], [8.138, 1.348, 19.671], [7.955, 7.978, 23.466], [3.182, 2.832, 19.606], [9.68, 7.643, 17.339], [9.758, 0.149, 20.258], [7.955, 1.478, 21.883], [0.956, 2.727, 23.467], [1.186, 2.221, 19.899], [2.707, 9.126, 23.898], [10.13, 8.078, 19.772], [0.958, 4.199, 22.078], [0.952, 1.477, 21.882], [2.707, 3.877, 23.896], [9.705, 6.682, 23.836], [7.953, 6.728, 21.881], [4.98, 4.031, 17.633], [4.49, 4.611, 19.413], [6.204, 6.684, 23.836], [9.706, 3.873, 23.889], [6.189, 8.276, 19.803], [2.709, 0.064, 22.369], [0.872, 9.71, 19.2], [6.206, 1.436, 23.838], [6.206, 5.314, 22.365], [4.295, 9.626, 18.864], [9.83, 5.376, 20.327], [8.081, 7.801, 19.941], [4.353, 1.058, 19.618], [7.956, 9.451, 22.078], [6.206, 0.064, 22.368], [9.707, 9.122, 23.889], [6.207, 3.876, 23.893], [8.169, 4.466, 19.385], [4.454, 6.726, 21.879], [5.112, 1.268, 17.796], [8.251, 6.402, 18.615], [9.583, 2.836, 19.735], [6.255, 5.247, 20.259], [4.456, 4.199, 22.079], [4.456, 7.976, 23.466], [0.547, 9.09, 17.387], [2.47, 0.376, 20.285], [7.957, 2.729, 23.467], [4.222, 7.886, 19.892], [6.256, 9.847, 17.955], [4.456, 9.449, 22.079], [2.647, 5.353, 20.26], [0.982, 6.46, 19.709], [6.5, 2.776, 17.206], [9.708, 0.064, 22.366], [0.96, 9.45, 22.079], [2.707, 5.314, 22.366], [7.956, 4.2, 22.077], [2.198, 8.166, 19.744], [5.624, 3.509, 12.812], [6.793, 2.888, 19.475], [6.273, 0.392, 20.231], [5.972, 9.18, 16.254], [9.706, 1.432, 23.839], [0.955, 6.725, 21.881], [0.61, 6.236, 17.8], [2.277, 5.468, 13.599], [8.322, 10.227, 14.935], [3.311, 2.869, 14.592], [10.305, 4.142, 14.216], [5.697, 8.133, 13.579], [6.518, 6.478, 16.621], [0.56, 7.854, 13.596], [8.154, 8.949, 18.242], [9.215, 7.514, 15.539], [0.976, 1.145, 18.39], [3.076, 6.404, 16.088], [7.793, 1.253, 10.143]]}, "structure_after_r2SCAN": {"cell_angstrom": [10.5, 10.5, 29.0], "elements": "O O O O Si O O Si O O O Si O O Si O O Si O O O O O O O O O O Si O Si O Si O O Si O Si O O O O Si O Si O O Si O O Si Si Si O O Si O O O O O Si Si O Si Si O Si Si Si O O O O O O O O O O Hf Hf Hf Hf Hf O Hf O O Hf Hf O O O O O O O O Hf O O O Hf Hf O Hf O O Hf Hf O Hf O O Hf O O O O O O Hf O O Hf Hf Hf O O Hf Hf Hf O Hf O O O O O O O O O O Rb Rb Rb Rb Rb Rb O O O Rb Rb", "tags": "010000101011000010001100101101100111011101101010101010001111111000110110212121212221211122121222221122121221111222212111122112112111222211111221111111111111", "positions_angstrom": [[1.927, 1.31, 7.498], [8.0, 7.181, 12.1], [3.949, 4.829, 5.727], [0.362, 1.265, 5.378], [1.901, 1.433, 5.866], [4.692, 8.739, 5.243], [7.809, 4.918, 13.3], [2.369, 4.428, 5.857], [2.84, 1.135, 10.411], [0.579, 6.617, 7.301], [9.656, 6.688, 9.554], [6.418, 4.467, 14.041], [9.398, 4.539, 7.078], [5.057, 4.369, 7.928], [8.849, 8.543, 5.923], [2.846, 0.21, 5.351], [0.947, 0.084, 11.749], [0.757, 1.27, 8.615], [10.086, 7.746, 5.202], [2.122, 8.178, 5.722], [1.549, 2.492, 12.569], [9.612, 5.143, 11.666], [7.41, 8.107, 5.29], [7.438, 3.297, 8.304], [5.655, 3.35, 10.07], [5.612, 6.641, 6.537], [4.575, 8.032, 9.49], [2.039, 8.439, 10.526], [5.364, 5.053, 6.497], [1.486, 5.903, 11.14], [4.947, 3.274, 11.49], [6.166, 9.104, 7.361], [8.04, 3.655, 6.826], [3.614, 4.219, 11.491], [0.274, 4.555, 9.318], [8.312, 7.226, 8.739], [9.86, 1.13, 7.81], [1.503, 1.586, 11.303], [4.896, 1.612, 11.712], [0.613, 2.104, 9.99], [2.357, 2.89, 5.304], [7.709, 8.349, 9.782], [8.042, 5.573, 11.836], [6.804, 4.389, 6.016], [2.807, 5.525, 12.076], [1.598, 4.3, 7.313], [4.116, 9.554, 11.57], [5.981, 8.136, 6.054], [7.74, 9.807, 12.064], [1.528, 5.65, 5.102], [4.266, 0.482, 10.746], [9.491, 1.085, 6.223], [6.464, 4.464, 9.068], [8.904, 10.156, 5.771], [3.611, 9.394, 7.549], [0.962, 7.053, 5.784], [6.905, 3.399, 15.187], [9.982, 8.655, 11.13], [7.288, 5.989, 8.433], [0.727, 10.184, 9.158], [7.143, 5.063, 10.63], [8.329, 8.579, 11.288], [3.61, 8.172, 10.796], [8.875, 8.168, 7.497], [4.966, 9.235, 8.44], [0.256, 5.11, 7.816], [3.758, 6.893, 11.77], [10.55, 5.638, 10.459], [3.306, 9.262, 5.95], [0.774, 9.46, 10.573], [5.119, 0.077, 9.399], [8.444, 2.309, 6.003], [3.482, 7.513, 23.772], [8.374, 1.731, 17.705], [3.478, 2.264, 23.775], [5.087, 7.214, 18.501], [6.98, 9.953, 23.831], [8.781, 4.67, 17.268], [5.227, 2.303, 21.821], [5.596, 5.699, 14.558], [10.48, 6.142, 22.301], [5.23, 3.557, 23.405], [1.731, 8.805, 23.403], [8.893, 2.103, 19.608], [8.729, 8.806, 23.402], [3.932, 3.618, 19.552], [10.38, 8.472, 17.236], [10.604, 1.039, 20.183], [8.729, 2.306, 21.82], [1.73, 3.555, 23.404], [1.935, 2.974, 19.8], [3.48, 9.954, 23.834], [10.849, 8.884, 19.712], [1.732, 5.027, 22.015], [1.726, 2.305, 21.819], [3.48, 4.705, 23.832], [10.479, 7.51, 23.773], [8.727, 7.556, 21.818], [5.75, 4.753, 17.633], [5.277, 5.41, 19.369], [6.978, 7.512, 23.773], [10.48, 4.701, 23.826], [6.95, 9.021, 19.733], [3.482, 0.892, 22.306], [1.631, 10.484, 19.108], [6.98, 2.264, 23.775], [6.98, 6.142, 22.302], [5.046, 10.377, 18.845], [10.488, 6.263, 20.245], [8.813, 8.395, 19.825], [5.093, 1.804, 19.567], [8.73, 10.279, 22.015], [6.98, 0.892, 22.305], [10.48, 9.95, 23.826], [6.98, 4.704, 23.83], [8.983, 5.196, 19.146], [5.228, 7.554, 21.816], [5.833, 1.969, 17.761], [8.965, 7.133, 18.355], [10.375, 3.648, 19.561], [7.064, 6.078, 20.178], [5.23, 5.027, 22.015], [5.23, 8.804, 23.403], [1.279, 9.892, 17.31], [3.216, 1.155, 20.23], [8.73, 3.557, 23.403], [4.972, 8.617, 19.808], [7.006, 10.528, 17.914], [5.23, 10.277, 22.016], [3.418, 6.202, 20.195], [1.712, 7.278, 19.639], [7.183, 3.425, 17.152], [10.482, 0.892, 22.303], [1.734, 10.278, 22.016], [3.48, 6.142, 22.302], [8.729, 5.028, 22.014], [2.946, 8.95, 19.64], [5.671, 3.58, 12.898], [7.617, 3.686, 19.408], [7.036, 1.187, 20.178], [6.706, 9.813, 16.241], [10.48, 2.26, 23.776], [1.729, 7.553, 21.818], [1.298, 7.029, 17.754], [2.4, 5.455, 13.603], [8.701, 10.791, 14.465], [3.437, 2.664, 14.513], [10.445, 4.142, 14.169], [5.794, 8.495, 13.592], [7.297, 7.048, 16.199], [1.033, 7.997, 13.488], [8.92, 9.715, 18.247], [9.829, 8.323, 15.469], [1.819, 1.914, 18.272], [3.5, 6.219, 16.099], [7.803, 1.171, 9.946]]}, "run_times": ["melt and quench of 2 cells with the learned potential PET-MAD, 64 runs (156 atoms): 2,021 to 5,232 s each on 4 vCPUs (AMD EPYC, Intel Xeon).", "r²SCAN relaxation, 121 runs (156 atoms): 140 to 1,164 s each on 16 vCPUs (AMD EPYC, Intel Xeon).", "HSE06 single point, 4 runs (156 atoms): 389 to 1,005 s each on 16 vCPUs (AMD EPYC, Intel Xeon)."]}